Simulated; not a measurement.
{"formula": "Cs2PoBr6", "space_group": "Fm-3m", "property": "spin–orbit splittings at the band edges", "method": {"name": "r²SCAN with spin–orbit coupling", "program": "dft", "known_error": "In our tests on 11 semiconductors with no atom heavier than tellurium, r²SCAN's split-off energies were typically 5% under the measured ones (in Carrier and Wei, arXiv:cond-mat/0403409), while its gaps are usually too narrow, and its spin splittings have had only one test against measurement (Sakano et al., arXiv:1205.3005)."}, "notes": ["The bands, and so the gap, were made self-consistent with spin–orbit coupling, with no atom moved.", "The crystal has an inversion, which with time reversal keeps every level twofold, so no band's spins are split.", "The remaining notes are on the crystal's structure and ground state.", "Nearly all the compounds of Po from which the hull is built are copies of like elements' compounds, so a missing competing phase is likelier than usual.", "Without spin–orbit coupling, the gap in r²SCAN+rVV10 of a compound of Pb, Bi or Po can be far wider than the real one, as it is in PbTe and Bi₂Te₃.", "With spin–orbit coupling a gap in r²SCAN+rVV10 is usually too narrow, so it needn't be nearer the real one than the gap without."], "values": {"r²SCAN_gap_without_the_coupling_eV": 2.77, "r²SCAN_gap_with_the_coupling_eV": 1.99, "valence_top_at": "X", "conduction_bottom_at": "Γ", "valence_spin_splitting_meV": 0, "valence_spin_splitting_coefficient_α_eV_Å": 0, "conduction_spin_splitting_meV": 0, "conduction_spin_splitting_coefficient_α_eV_Å": 0}, "structure": {"cell": {"a": 10.953}, "sites": [["Cs", "8c", 0.25, 0.25, 0.25], ["Po", "4a", 0, 0, 0], ["Br", "24e", 0.2526, 0, 0]], "relaxed_in": "r²SCAN+rVV10", "starting_structure": "a calculated one from the Materials Cloud three-dimensional crystals database, as copied in the data set Massive Atomic Diversity"}, "ground_state": {"method": "r²SCAN+rVV10", "program": "dft", "energy_above_hull_meV_per_atom": 0, "magnetic_order": "none"}, "notes_on_the_results": {"notes": ["Without the coupling, the conduction edge at L has three levels within 1.22 eV. With it, the second pair of levels there lies 1.80 eV higher than the first, and the third 2.43 eV higher. The closest fit to one threefold level has a split-off energy of 1.81 eV. That doesn't count as a value, since levels so far apart may be unrelated, and fit by chance.", "Without the coupling, the valence edge isn't a threefold level that lies clear of the other bands, so it gets no split-off energy."]}, "run_times": {"this_property": ["r²SCAN single point, 2 runs (9 atoms): 5 s (3×3×3 k-mesh) and 5 s (5×5×5 k-mesh) on 4 vCPUs (AMD EPYC).", "r²SCAN single point with band energies, 2 runs (9 atoms, 3×3×3 k-mesh): 6 s (bands at 13 k-points) and 7 s (bands at 22 k-points) on 4 vCPUs (AMD EPYC).", "r²SCAN+SOC single point with band energies (9 atoms, 3×3×3 k-mesh, with a search for the band edges over many further k-points): 50 s on 16 vCPUs (AMD EPYC).", "Together these used 15 vCPU-minutes."]}}